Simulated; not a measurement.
{"film": "W", "face": "W(110)", "precursor": "WCl6", "co_reactants": ["chd"], "abbreviations": {"chd": "1,3-cyclohexadiene, C6H8", "C6H6": "benzene, C6H6"}, "about": "A calculated cycle of thermal atomic layer deposition (ALD), in growth on one face of the film itself, so it says nothing of nucleation on another material. Its values are calculated, and use a measurement only where they say so. The precursor and the process may never have been tried, and volatility wasn't calculated. * marks an adsorbed species, (g) a gas and (s) a solid. Formulas show which atoms are joined, and no multiple bonds.", "caveat": "In rev-vdW-DF2's tests of this slab with Cl, CO and an adatom, a finer k-mesh than the energies' moved an energy of adsorption by up to 0.04 eV (2.1%), a wider cell (where the site was the same) by 0.010 eV (0.5%), and more held layers by 0.02 eV (0.8%), where the percentages are of those energies' mean size.", "series": ["Thermal ALD on W(110) with chd, in which the metal's precursor changes", "Thermal ALD on W(110) from WCl6, in which the co-reactant changes", "Thermal ALD from WCl6 and chd, in which the film or its face changes"], "conditions": "WCl6 at 10 Pa for 2 s, then chd at 100 Pa for 10 s, each followed by 5 s in vacuum.", "method": {"slab": "The slab was cut from the crystal at rev-vdW-DF2's lattice (a = 3.172 Å), and is 6.7 Å thick, with its lowest 50% of atoms held.", "dft": "Plane-wave PAW DFT in our DFT code. Each adsorbed fragment and each step was calculated alone on a slab about 11 to 14 Å wide. Learned potentials proposed poses and paths, and rev-vdW-DF2 gave the structures and the adsorbates' harmonic vibrations. r²SCAN+rVV10, optB88-vdW and RPBE are single points on those. optB88-vdW is close kin to rev-vdW-DF2, so their agreement shows little. RPBE has no dispersion, and can leave a molecule unbound on those structures, which acts as a false barrier to its landing, so its kinetics means little for bulky precursors.", "network": "The steps were listed by rule: the loss of each ligand, the scissions of small fragments, chosen transfers of H and of ligands, and the ways to volatile products. A step outside that list may be faster. A metal complex or silane that any of our cycles doses is taken only in the pose in which it lands, even where a step makes it on the face. Some have a form that is lower by 0.2 to about 2 eV, so such a step can be far too slow. A larger ligand breaks down only by the one or two routes that a rough search with the learned potential PET-MAD found easiest, and takes H in one order. That choice matters: for one Ru precursor, adding other cycles' carbon fragments cut the growth 7 to 600 times, and the precursor's own deposition thousands of times.", "rates": "Harmonic transition-state theory, on the adsorbates' own modes less a saddle's lowest, with those under 50 cm⁻¹ raised to that, and ideal gases with their full entropy. There's no tunnelling, and equivalent paths count once. Diffusion and a molecule's landing in its adsorbed state are assumed to have no barrier. An atom joins or leaves a solid, with no barrier, as a bare adatom. On a flat face a lone one usually lies well above the solid, so the last ligand may leave more easily at a real step or island. A metal atom can also do so with one of the face's O, as at a kink, and in a further run with one halogen. Either can give etching, which may or may not be real. Where DFT's layers of a compound film's own elements, or of Al or Zn, gather into islands, atoms also pass straight between those and the solids, which can speed etching as well as growth, though a step's values are a lone adatom's. Other atoms first have to leave theirs.", "simulation": "Our own mean-field rate equations, with 15 sites a nm² and nothing fitted to measurements, ran from the clean face for up to 100 cycles. Residues can go on building up for thousands, so even a growth that isn't marked as still changing may later fall, or stop. By-products never return, one with a metal, Si or B but no C or H leaves no faster than its vapour pressure in that functional allows (where it isn't also a reactant, and the calculated solids and 100 Pa of O2 can make it up; RPBE's is often many powers of ten above the others', and can give false etching), and the face keeps its structure. In a cycle, residues stay on top and block the face, and a solid that their chemical potentials favour is only noted. The precursor was also run by itself, on the steps that all its cycles on this face share, and once more with its metal's carbides, nitrides, oxides and phosphides free to grow and one atomic layer of the film within reach. Any carbon of its own can also become graphite, with no barrier, in a third such run, and in no other. In those three its own O, and its N except on a nitride, are crowded as its other fragments are. No other solid has a surface of its own, so the model can miss the growth of an oxide that ends a real window. The cycles ended sooner only where they repeated exactly, or were very slow to integrate. Any others are marked as still changing if their deposit varied by over 5% plus 0.005 atoms a nm² in the last 30, unless they swing. A swing's mean can depend on the time steps. Bare foreign adatoms that are under 1e-20 a site name no solid, unless the face also holds islands of them, or bare carbon chains.", "crowding": "A fragment's binding weakens as in DFT's layers of it, or of one with the same two or more atoms other than H, and steeply beyond the densest, which a small cell can make too sharp for a large ligand. Any other, and NH3, is raised by the layer's spreading pressure times its van der Waals footprint, and if it's volatile by at most its binding. Any attraction in DFT's layers is left out, unless single atoms gather into islands. A gas with a calculated vapour pressure counts as volatile above 1e-4 Pa, a sharp switch that can itself start or stop the growth. Only this cycle's own layers lend their curves, so another cycle on this face may crowd the same fragment differently. A molecule that may lie on top of the layer takes almost no room, so one that evaporates slowly can pile up past a layer. A metal complex's saddle is raised as its reactants are, and any other by the mean of its two sides. There are no hydrogen bonds between unlike species, so NH3 and H2O are hindered too much. In 5678 of our rev-vdW-DF2 calculations of a fragment or a saddle in a layer of another, made after this rule was chosen, the mean rise was 0.52 eV, and 0.80 eV by this rule, whose mean error was 0.50 eV (77% of the rises' mean size). 40% of those layers were of O, CO, Cl or F, and 75% on pure metals. A full layer can jam, since a step's products need their whole size in it, which can give a false lack of growth. Growth can be very sensitive to those sizes: making one residue 7% smaller cut one cycle's a hundredfold, and giving fragments that differ only in H their own sizes, in place of one, moved some onsets by over 200 K, in several functionals alike. The model also assumes that H crowds only H, that bare metal atoms crowd only each other, that a co-reactant's own O, N, halogen, Si, B, Al or Zn species crowd only each other (but for O beside a halide or oxide precursor), and that all the rest crowd each other. In DFT's layers those groups do crowd each other. The assumption stands in for a real layer's defects and for reactions on top of it, so the groups' amounts can add up to more than a real face holds. One further run has a single group. Where a layer was calculated in two cells, and its lone fragment binds more strongly in the wider one than in the narrower, that gain is left out, as is any smaller repulsion."}, "checks_against_measurements": ["This model missed our pass mark against published processes (70% of each outcome right, and temperatures within 50 K, better than guessing their median and 75% in order). So did an earlier version, whose cases guided its changes. It ran at its own doses, on flat faces, and is fitted to no case, but wasn't built blind to any. Growth counted, self-limited or not, at any temperature that the paper tried, unless one foreign solid stayed favoured. The figures are rev-vdW-DF2's. Its new cases are too few for a pass. Of 6 processes that grew the metal, it grew it in 3, but all of those are just old cases with one more dose. In 6 that grew an oxide or a nitride, it grew no metal, but nothing else either. For 7 precursors, its temperatures of decomposition were a mean 219 K from the published ones (42% of the absolute temperature; +162 K with its sign), or 120 K (23%; +40 K) if their carbon can become graphite, against 85 K for guessing their median. Many of the published ones are only upper bounds, and one is disputed. On the old cases, which are no test of the changes, it grew the metal in 19 of the 24 that did (RPBE in 4, and rev-vdW-DF2 in 2 if every adsorbate crowds every other), and wrongly in 3 of the 11 that didn't. It was off by 78 K (16%; +58 K) in 18 lowest reported temperatures of growth, against 47 K for guessing, and by 267 K (50%; +255 K) in 8 of decomposition, or 126 K (24%; +37 K) with graphite, against 86 K. Temperatures outside 50 to 650 °C count as those ends, and without graphite 9 of the 15 precursors didn't decompose below 650 °C. Most of the processes that grew the metal burn the ligands of Ru, Rh or Ir, and none confirms the model's growth from a chloride, or of a silicide or an aluminide.", "The model also missed our pass mark on published processes for Co, Cu, Ni, Pt, W and four nitrides, with no silicide or aluminide among them. They were listed beforehand, but the model was then changed after runs on closely related cycles, and a few weren't calculated. In rev-vdW-DF2 it grew the metal in 13 of 15 that did (7 if every adsorbate crowds every other, and 4 in RPBE), though two of those were only a Cu precursor's own decomposition. The count stayed at 13 until more of nitrogen's steps were added, which made it 14, but that came after these results had been seen, so the gain is no test. It grew the metal in just 2 of 12 more that had been set aside as poorer tests. It grew a conducting nitride in 2 of 10 that did, and only from 450 °C. Of 28 that gave an oxide, another nitride or nothing, it wrongly grew the conductor in 11 (4 with that crowding), and nothing in 14. With O₂ or O₃ as the only co-reactant, all 12 processes of Co, Cu, Ni and W really gave oxides, but it gave the metal in 7. It was off by a mean 122 K (23% of the absolute temperature; +89 K with its sign) in 11 lowest reported temperatures of growth, most of all on the nitrides, against 79 K for guessing their median. In 11 temperatures of decomposition, many only bounds and none on Cu or Ni, it was off by 264 K (51%; +264 K), or 135 K (26%; +84 K) with graphite, against 66 K. Those figures count as 650 °C the 2 that didn't grow below that, and the 7 that didn't decompose (1 with graphite).", "Against the tabulated enthalpies of 26 whole reactions of 12 precursors (halides, carbonyls and RuO₄), for each molecule of precursor, the mean absolute error was 1.57 eV (47% of the mean size) in rev-vdW-DF2, 1.59 (47%) in r²SCAN+rVV10, 1.94 (57%) in optB88-vdW and 1.76 (52%) in RPBE. Every one was too far uphill in every method, so the methods' spread doesn't show this error. VASP repeated three of them in all but RPBE, and was a further 0.05 to 0.36 eV uphill (2% to 13% of the error). In rev-vdW-DF2, 93 differences between them of over 0.3 eV (5.1 on average) were 15% off, and 95% had the right sign. So rev-vdW-DF2 missed our pass mark (0.5 eV and 15%). For 3 that burn two precursors' ligands, the mean absolute error was 5.53 eV (8.9% of the mean size) in rev-vdW-DF2, 4.46 (7.1%) in r²SCAN+rVV10, 5.67 (9.1%) in optB88-vdW and 4.88 (7.8%) in RPBE. So rev-vdW-DF2 missed our pass mark (the same).", "Against 15 barriers of small molecules on Ru, Rh, Ir and NiAl, derived from measurements (three are those of functionals that match molecular beams, one of them RPBE), the mean absolute error was 0.41 eV (46% of the mean size) in rev-vdW-DF2, 0.50 (55%) in r²SCAN+rVV10, 0.35 (39%) in optB88-vdW and 0.16 (18%) in RPBE. On average rev-vdW-DF2 put the 7 from the gas 0.56 eV (77%) too low, the 5 splittings on the surface 0.29 eV (31%) too low and the 3 recombinations 0.28 eV (22%) too high. In rev-vdW-DF2, 29 differences between them of over 0.2 eV (0.87 on average) were 58% off, and 86% had the right sign. So rev-vdW-DF2 missed our pass mark (0.2 eV and 25%, with differences under 50% off and 85% right in sign). RPBE met it. Trends between faces are barely tested. No measured case had a halogen, a precursor or a large ligand, or was on Mo or a silicide.", "Against 9 binding energies of H, O and small molecules on Ru, Rh and Ir, derived from measurements, the mean absolute error was 0.33 eV (29% of the mean size) in rev-vdW-DF2, 0.49 (43%) in r²SCAN+rVV10, 0.33 (29%) in optB88-vdW and 0.29 (25%) in RPBE. In rev-vdW-DF2, all of them were too strong. RPBE's error is mostly that of NH₃ and two alkanes, which it binds too weakly or not at all. In rev-vdW-DF2, 7 differences between them of over 0.2 eV (0.61 on average) were 25% off, and 100% had the right sign. So rev-vdW-DF2 missed our pass mark (0.2 eV and 25%, with differences under 50% off and 85% right in sign). Trends between faces are barely tested. No measured case had a halogen, a precursor or a large ligand, or was on Mo or a compound."], "this_network": {"fragments": 50, "steps": {"with a saddle": 57, "with an estimated top": 4, "dropped, since a fragment of theirs falls apart by itself": 1}, "layers": 7}, "how_steps_are_given": "Each functional's list is the reaction energy and the barrier (electronic, in eV), and log10 of the rate constant per second at 200, 300 and 400 °C. All are for the bare face, and count from reactants that lie apart, so crowding changes them. A rate is the constant times each reactant's coverage, and a landing's is for one site at its dose's pressure. The bonds and the prefactor are rev-vdW-DF2's, and the prefactor goes with the electronic barrier at 300 °C. The lists of fastest steps rank only scissions, chosen transfers and desorption, and not additions or most other reverse steps, which may be faster.", "cycle": {"simulation": "rev-vdW-DF2's at 400 °C", "outcome": "no growth of W", "route": "A closed route for one unit of film, which doesn't run at any useful rate. It's pieced together from the commonest steps in any of that simulation's cycles, with a preference for taking up a co-reactant and for ordinary by-products.", "net": {"reaction": "WCl6(g) + 3 chd(g) → W(s) + 3 C6H6(g) + 6 HCl(g)", "electronic energy, and free energy at 200, 300 and 400 °C with each gas at 1 bar, in eV": {"rev-vdW-DF2": [0.71, -3.07, -3.74, -4.41], "r²SCAN+rVV10": [0.76, -3.02, -3.68, -4.35], "optB88-vdW": [1.01, -2.77, -3.43, -4.1], "RPBE": [-0.04, -3.82, -4.48, -5.15]}, "agreement": "The functionals agree on the sign at 300 °C, where they differ by up to 1.05 eV, or 27% of its mean size.", "by_other_methods": {"about": "Enthalpy at 298 K, partly from measurement. The gases and the solid's free atoms are in each method, in Gaussians, with rev-vdW-DF2's vibrations. The atoms condense by their elements' measured enthalpies of sublimation (CRC Handbook, 2000), and a compound forms from its elements in rev-vdW-DF2. It has no spin–orbit coupling, whose lowering of a heavy atom would put deposition further downhill. No rate or simulation uses it. Against the tabulated enthalpies of 12 reductions of gaseous halides and oxides by H₂, the mean absolute error was 0.46 eV (20% of the mean size) in ωB97M-V, 0.55 (23%) in ωB97M(2) and 0.35 (15%) in CCSD(T). So ωB97M-V missed our pass mark (0.5 eV and 15%). On the 26 reactions by which the slabs' methods were checked, the mean absolute error was 0.72 eV (21% of the mean size) in ωB97M-V, 0.85 (25%) in ωB97M(2) and 0.32 (9.4%) in CCSD(T). On the 3 that burn ligands, the mean absolute error was 1.68 eV (2.7% of the mean size) in ωB97M-V, 1.68 (2.7%) in ωB97M(2) and 0.32 (2.1%) in CCSD(T) (on the 1 that gave a value). No scored case had Rh or Ir.", "enthalpy_at_25_°C_eV": {"CCSD(T)": -0.83, "ωB97M-V": -1.23, "ωB97M(2)": -0.5}}}, "doses": [{"dose": "WCl6", "sum": "WCl6(g) → W(s) + 6 Cl*", "steps": [{"step": "WCl6(g) → WCl6*", "rev-vdW-DF2": [-3.15, 0.0, 3.6, 3.6, 3.5], "r²SCAN+rVV10": [-3.8, 0.0, 3.6, 3.6, 3.5], "optB88-vdW": [-3.18, 0.0, 3.6, 3.6, 3.5], "RPBE": [-1.64, 0.0, 3.6, 3.6, 3.5]}, {"step": "WCl6* → WCl5* + Cl*", "rev-vdW-DF2": [-3.97, 0.14, 11.3, 11.6, 11.7], "r²SCAN+rVV10": [-4.12, 0.13, 11.4, 11.7, 11.8], "optB88-vdW": [-3.73, 0.11, 11.7, 11.9, 12.0], "RPBE": [-3.22, 0.0, 13.0, 13.1, 13.0], "bonds_at_the_saddle": "W–Cl 3.34 Å", "log10_prefactor": 12.8}, {"step": "WCl5* → WCl4* + Cl*, with no saddle by assumption", "note": "Many starts of WCl5* fell apart as they relaxed on the learned potential PET-MAD, so the simulation lets it split and rejoin with no saddle, beside any path that has one. DFT didn't test that.", "reaction_energy_eV": {"rev-vdW-DF2": -0.87, "r²SCAN+rVV10": -0.96, "optB88-vdW": -0.84, "RPBE": -0.74}}, {"step": "WCl4* → WCl3* + Cl*", "note": "In DFT further bonds parted beyond its top.", "rev-vdW-DF2": [-0.52, 0.02, 12.6, 12.6, 12.6], "r²SCAN+rVV10": [-0.58, 0.0, 12.8, 12.8, 12.8], "optB88-vdW": [-0.53, 0.03, 12.5, 12.5, 12.6], "RPBE": [-0.84, 0.07, 12.1, 12.2, 12.3], "bonds_at_the_saddle": "W–Cl 2.79 Å", "log10_prefactor": 12.8}, {"step": "WCl3* → WCl2* + Cl*", "rev-vdW-DF2": [-0.89, 0.41, 8.5, 9.3, 9.8], "r²SCAN+rVV10": [-1.0, 0.43, 8.3, 9.1, 9.6], "optB88-vdW": [-0.84, 0.41, 8.5, 9.3, 9.8], "RPBE": [-0.68, 0.56, 6.9, 7.9, 8.6], "bonds_at_the_saddle": "W–Cl 2.46 Å", "log10_prefactor": 12.8}, {"step": "WCl2* → WCl* + Cl*", "rev-vdW-DF2": [0.08, 0.74, 5.3, 6.7, 7.7], "r²SCAN+rVV10": [-0.05, 0.8, 4.7, 6.2, 7.3], "optB88-vdW": [0.09, 0.75, 5.3, 6.7, 7.7], "RPBE": [-0.1, 0.79, 4.8, 6.3, 7.3], "bonds_at_the_saddle": "W–Cl 3.09 Å", "log10_prefactor": 13.2}, {"step": "WCl* → W* + Cl*", "rev-vdW-DF2": [-0.03, 0.47, 7.5, 8.4, 9.0], "r²SCAN+rVV10": [-0.03, 0.55, 6.6, 7.6, 8.3], "optB88-vdW": [0.03, 0.49, 7.3, 8.2, 8.8], "RPBE": [0.32, 0.77, 4.3, 5.7, 6.7], "bonds_at_the_saddle": "W–Cl 2.92 Å", "log10_prefactor": 12.5}, {"step": "W* → W(s)", "reaction_energy_eV": {"rev-vdW-DF2": -1.3, "r²SCAN+rVV10": -1.36, "optB88-vdW": -1.22, "RPBE": -1.2}}]}, {"dose": "chd", "sum": "3 chd(g) + 6 Cl* → 3 C6H6(g) + 6 HCl(g)", "steps": [{"step": "chd(g) → chd*", "times": "3", "rev-vdW-DF2": [-2.73, 0.0, 5.0, 4.9, 4.9], "r²SCAN+rVV10": [-3.2, 0.0, 5.0, 4.9, 4.9], "optB88-vdW": [-2.49, 0.0, 5.0, 4.9, 4.9], "RPBE": [-1.13, 0.0, 5.0, 4.9, 4.9]}, {"step": "chd* → cyclo[CH2CHCHCHCHCH]* + H*", "times": "3", "rev-vdW-DF2": [-0.61, 0.22, 11.7, 12.0, 12.2], "r²SCAN+rVV10": [-0.75, 0.26, 11.3, 11.7, 12.0], "optB88-vdW": [-0.53, 0.22, 11.7, 12.0, 12.3], "RPBE": [0.22, 11.7, 12.0, 12.3], "bonds_at_the_saddle": "C–H 1.48 Å", "log10_prefactor": 14.0}, {"step": "cyclo[CH2CHCHCHCHCH]* → C6H6* + H*", "times": "3", "rev-vdW-DF2": [-0.84, 0.08, 13.0, 13.0, 13.0], "r²SCAN+rVV10": [-0.91, 0.09, 12.9, 12.9, 13.0], "optB88-vdW": [-0.87, 0.1, 12.7, 12.8, 12.9], "RPBE": [-0.86, 0.09, 12.9, 12.9, 13.0], "bonds_at_the_saddle": "C–H 1.42 Å", "log10_prefactor": 13.7}, {"step": "C6H6* → C6H6(g)", "times": "3", "rev-vdW-DF2": [2.53, 2.53, -10.4, -5.7, -2.4], "r²SCAN+rVV10": [2.95, 2.95, -14.9, -9.3, -5.5], "optB88-vdW": [2.29, 2.29, -7.8, -3.5, -0.6], "RPBE": [0.97, 0.97, 6.2, 8.0, 9.3], "log10_prefactor": 16.6}, {"step": "Cl* + H* → HCl*", "times": "6", "rev-vdW-DF2": [2.37, 2.38, -10.8, -6.2, -2.9], "r²SCAN+rVV10": [2.64, 2.66, -13.6, -8.5, -4.9], "optB88-vdW": [2.32, 2.33, -10.2, -5.7, -2.5], "RPBE": [2.18, 2.19, -8.7, -4.5, -1.5], "bonds_at_the_saddle": "Cl–H 1.32 Å", "log10_prefactor": 14.8}, {"step": "HCl* → HCl(g)", "times": "6", "rev-vdW-DF2": [0.34, 0.34, 10.9, 11.4, 11.7], "r²SCAN+rVV10": [0.43, 0.43, 10.0, 10.6, 11.1], "optB88-vdW": [0.35, 0.35, 10.8, 11.3, 11.6], "RPBE": [-0.07, 0.0, 13.0, 13.1, 13.1], "log10_prefactor": 14.4}]}]}, "competing_reactions": {"fastest_steps_of_each_reactant_and_ligand": {"WCl6*": [{"step": "WCl6* → WCl4* + 2 Cl*, with no saddle by assumption", "note": "Many starts of WCl6* fell apart as they relaxed on the learned potential PET-MAD, so the simulation lets it split and rejoin with no saddle, beside any path that has one. DFT didn't test that.", "reaction_energy_eV": {"rev-vdW-DF2": -4.83, "r²SCAN+rVV10": -5.08, "optB88-vdW": -4.57, "RPBE": -3.95}}, {"step": "WCl6* → WCl5* + Cl*", "values": "as above"}, {"step": "WCl6* + H* → WCl5* + HCl*", "note": "Its top isn't a converged saddle, but is held where a learned potential's was. In DFT further bonds parted beyond its top.", "rev-vdW-DF2": [-1.59, 7.3, 8.2, 8.9], "r²SCAN+rVV10": [-1.48, 0.39, 8.5, 9.2, 9.8], "optB88-vdW": [-1.42, 0.52, 7.1, 8.1, 8.8], "RPBE": [-1.04, 0.42, 8.2, 9.0, 9.6], "log10_prefactor": 12.7}, {"step": "WCl6* → WCl6(g)", "rev-vdW-DF2": [3.15, 3.15, -17.0, -11.4, -7.4], "r²SCAN+rVV10": [3.8, 3.8, -24.0, -17.1, -12.3], "optB88-vdW": [3.18, 3.18, -17.4, -11.7, -7.7], "RPBE": [1.64, 1.64, -1.0, 1.9, 3.8], "log10_prefactor": 16.3}], "chd*": [{"step": "chd* → cyclo[CH2CHCHCHCHCH]* + H*", "values": "as above"}, {"step": "chd* → chd(g)", "rev-vdW-DF2": [2.73, 2.73, -11.1, -6.0, -2.4], "r²SCAN+rVV10": [3.2, 3.2, -16.1, -10.1, -5.9], "optB88-vdW": [2.49, 2.49, -8.6, -3.9, -0.6], "RPBE": [1.13, 1.13, 5.9, 8.1, 9.6], "log10_prefactor": 18.0}]}, "the_precursor_alone": {"about": "One dose and purge of the precursor on the clean face at 400 °C, in rev-vdW-DF2's simulation.", "gases_given_off_less_taken_up_per_nm2": {"WCl6(g)": -16, "WCl5(g)": 14, "Cl2(g)": 6.8, "WCl4(g)": 0.17}, "left_on_each_nm2": {"Cl*": 10}, "doubt": "For its gases to leave at 400 °C, the model's crowding has to weaken their binding: WCl5's by at least 3.1 eV and Cl2's by at least 3.4 eV. On a real face they may stay, or react in another way.", "one_of_its_routes": "WCl6(g) → WCl5(g) + 1/2 Cl2(g)", "steps": [{"step": "WCl6(g) → WCl6*", "values": "as above"}, {"step": "WCl6* → WCl5* + Cl*", "values": "as above"}, {"step": "WCl5* → WCl5(g)", "rev-vdW-DF2": [5.7, 5.7, -41.7, -31.3, -24.0], "r²SCAN+rVV10": [6.14, 6.14, -46.4, -35.2, -27.3], "optB88-vdW": [5.54, 5.54, -40.0, -29.9, -22.8], "RPBE": [3.6, 3.6, -19.3, -12.8, -8.3], "log10_prefactor": 18.8}, {"step": "2 Cl* → Cl2(g)", "times": "1/2", "note": "No minimum was found for Cl2*, whose pieces stand for it.", "rev-vdW-DF2": [5.7, 5.7, -43.9, -33.5, -26.2], "r²SCAN+rVV10": [6.27, 6.27, -50.1, -38.6, -30.5], "optB88-vdW": [5.64, 5.64, -43.4, -33.0, -25.8], "RPBE": [4.76, 4.76, -34.0, -25.3, -19.2], "log10_prefactor": 16.6}]}, "by_thermodynamics": {"about": "Each reactant's most favourable overall reaction by itself or with the film, whatever its rate, among the calculated solids and this network's gases, by rev-vdW-DF2's free energy at 300 °C.", "WCl6": {"reaction": "W(s) + WCl6(g) → 2 WCl3(s)", "electronic energy, and free energy at 200, 300 and 400 °C with each gas at 1 bar, in eV": {"rev-vdW-DF2": [-1.17, -0.21, -0.03, 0.16], "r²SCAN+rVV10": [-1.44, -0.48, -0.29, -0.11], "optB88-vdW": [-1.47, -0.32, -0.14], "RPBE": [0.65, 1.61, 1.8, 1.98]}}, "chd": {"reaction": "6 W(s) + chd(g) → 6 WC(s) + 4 H2(g)", "electronic energy, and free energy at 200, 300 and 400 °C with each gas at 1 bar, in eV": {"rev-vdW-DF2": [-3.24, -5.51, -5.78, -6.07], "r²SCAN+rVV10": [-2.88, -5.15, -5.43, -5.71], "optB88-vdW": [-2.98, -5.25, -5.52, -5.81], "RPBE": [-1.02, -3.29, -3.57, -3.85]}, "agreement": "The functionals agree on the sign at 300 °C, where they differ by up to 2.21 eV, or 44% of its mean size."}}, "decomposition_in_the_gas": {"method": "Single points in Gaussian bases in our DFT code, on PBE0-D3(BJ) structures, for the single steps that a search with the learned potential OrbMol-v2 found likeliest. Saddles have transition-state theory's rates, and bonds that break without one a ceiling, from rejoining at every collision. The rates are for 10 Pa of the vapour in 100 Pa of N2, and are forward ones alone, so less is lost where the products rejoin. Surfaces, chains and routes of several steps aren't counted, and can be far faster. Against 5 measured rates of silanes' and aluminium alkyls' eliminations at high pressure, the rates were off by a mean factor of 18.1 in ωB97M-V, 19.8 in PBE0-D3(BJ) and 86.0 in r²SCAN-D4. As free-energy barriers, in ωB97M-V, 8 differences between them of over 0.2 eV (0.68 on average) were 29% off, and 100% had the right sign. So ωB97M-V missed our pass mark (tenfold, with differences under 50% off and 85% right in sign). No transition metal's rate was checked, nor the slowing at low pressure. These rates aren't in the simulation.", "WCl6": {"fastest_at_400_°C": "WCl6 → WCl5 + Cl", "log10 of a ceiling on the calculated channels' forward rate per second at 200, 300 and 400 °C": {"ωB97M-V": [-2.4, 0.5, 2.3], "PBE0-D3(BJ)": [-5.5, -1.7, 0.7], "r²SCAN-D4": [-8.5, -4.0, -1.0], "ωB97M(2)": [-4.7, -1.1, 1.1], "CCSD(T)": [-3.7, -0.4, 1.6]}}, "chd": {"fastest_at_400_°C": "chd → cyclo[CH2CHCHCHCHCH] + H", "doubts": ["A molecule with a ring or a multiple bond often falls apart fastest by a shift of hydrogen, a retro-ene step or its ring's opening, which the total lacks."], "log10 of a ceiling on the calculated channels' forward rate per second at 200, 300 and 400 °C": {"ωB97M-V": [-17.9, -11.9, -7.6], "PBE0-D3(BJ)": [-15.8, -10.2, -6.2], "r²SCAN-D4": [-14.8, -9.3, -5.4], "ωB97M(2)": [-18.4, -12.3, -7.9], "CCSD(T)": [-18.5, -12.3, -8.0]}}}}, "simulated_growth": {"about": "Simulated every 25 °C. Growth is the metal's atoms a nm² in the last cycle, and counts from 0.15. It's unlimited, as in chemical vapour deposition, if it's over 30 or if a dose of the precursor by itself still deposits over a quarter as much after 200 to 1,900 s of it, on the shared steps, which lack any traps or routes that this cycle's add. That deposit may then still be changing, by tenfold or more. What one reactant deposits otherwise is named at about that share, and etching is a net loss of the metal. Such rates assume an endless supply of gas. Self-limited growth needn't be saturated, since the cycle may clear the residues that stop a reactant by itself. A window is where growth is self-limited, the metal's share of the deposit is within 9 at.% of the film's, the precursor doesn't go on depositing with its residues, and no foreign solid is named. One is named only if it's favoured at the end of every dose (in unlimited growth, of the precursor's), among the elements and the incomplete set of compounds, nearly all binary, that were calculated. The face also has to hold over one atom a nm² of each of its foreign elements, even if only in whole ligands, so a solid may be favoured within a window too. Of several, the one that gains most for each of its atoms is named, though another may be more stable. All four functionals put every checked deposition from a halide, a carbonyl or RuO4 too far uphill, by about half of its enthalpy's mean size, so a lack of growth, or etching, may be false even where they agree.", "doubt": "WCl5 leaves as fast as its vapour pressure in the model allows at 50 °C in optB88-vdW. That rate is an upper bound, and the pressure can be several powers of ten off, so any etching, onset or end of growth there is unsure. Up to 400 °C the film is etched as WCl4 in only some functionals (375 to 400 °C in RPBE), so that may be their error.", "rev-vdW-DF2": {"outcomes": {"50 to 150 °C": "no growth of W, with solid WCl4 favoured", "175 to 275 °C": "no growth of W, with solid WCl3 favoured", "300 to 400 °C": "no growth of W", "425 to 450 °C": "no growth of W, with solid WC favoured", "475 to 500 °C": "no growth of W, with solid C favoured", "525 to 650 °C": "no growth of W, with solid WC favoured"}, "°C": [100, 150, 200, 250, 300, 350, 400], "W in a cycle": [0, 0, 0, 0, 0, 0, 0], "W from the precursor alone": [0, 0, 0, 0, 0, 0, 0], "at_400_°C_where_the_cycles_give_no_growth": {"left_on_each_nm2": {"Cl*": 10}, "most_limiting_step": "chd* → cyclo[CH2CHCHCHCHCH]* + H*, in the dose and purge of chd. Its barrier on the bare face is 0.22 eV. Made ten times faster both ways, it raises the growth a few cycles later from -0.0017 to 0.014, the most of 14 tried that pile up no residue. Over the last 20 of 200 more cycles the mean growth is 0.01 with that haste, and -0.0017 without."}}, "r²SCAN+rVV10": {"outcomes": {"50 to 150 °C": "no growth of W, with solid WCl4 favoured", "175 to 250 °C": "no growth of W, with solid WCl3 favoured", "275 to 350 °C": "no growth of W, with solid WCl2 favoured", "375 to 425 °C": "no growth of W", "450 °C": "no growth of W, with solid WC favoured", "475 to 550 °C": "no growth of W, with solid C favoured", "575 to 650 °C": "no growth of W, with solid WC favoured"}, "°C": [100, 150, 200, 250, 300, 350, 400], "W in a cycle": [0, 0, 0, 0, 0, 0, 0], "W from the precursor alone": [0, 0, 0, 0, 0, 0, 0], "at_400_°C_where_the_cycles_give_no_growth": {"left_on_each_nm2": {"Cl*": 10}}}, "optB88-vdW": {"outcomes": {"50 to 175 °C": "no growth of W, with solid WCl4 favoured", "200 to 325 °C": "no growth of W, with solid WCl3 favoured", "350 to 450 °C": "no growth of W", "475 to 650 °C": "no growth of W, with solid C favoured"}, "°C": [100, 150, 200, 250, 300, 350, 400], "W in a cycle": [0, 0, 0, 0, 0, 0, 0], "W from the precursor alone": [0, 0, 0, 0, 0, 0, 0], "at_400_°C_where_the_cycles_give_no_growth": {"left_on_each_nm2": {"Cl*": 10}}}, "RPBE": {"outcomes": {"50 to 200 °C": "no growth of W, with solid WCl2 favoured", "225 to 350 °C": "no growth of W", "375 to 400 °C": "etching", "425 to 650 °C": "etching, with solid WC favoured"}, "°C": [100, 150, 200, 250, 300, 350, 400], "W in a cycle": [0, 0, 0, 0, 0, -0.11, -0.28], "W from the precursor alone": [0, 0, 0, 0, 0, -0.012, -0.24], "at_350_°C_where_the_cycles_give_no_growth": {"left_on_each_nm2": {"Cl*": 8.6}}}, "rev-vdW-DF2, if every adsorbate crowds every other": {"50 to 150 °C": "no growth of W, with solid WCl4 favoured", "175 to 275 °C": "no growth of W, with solid WCl3 favoured", "300 to 450 °C": "no growth of W", "475 °C": "no growth of W, with solid WC favoured", "500 to 550 °C": "no growth of W, with solid C favoured", "575 to 650 °C": "no growth of W, with solid WC favoured"}, "rev-vdW-DF2, if a metal atom can join or leave the film with one halogen, as at a kink": {"50 to 150 °C": "no growth of W, with solid WCl4 favoured", "175 to 275 °C": "no growth of W, with solid WCl3 favoured", "300 to 400 °C": "no growth of W", "425 °C": "no growth of W, with solid WC favoured", "450 to 500 °C": "no growth of W, with solid C favoured", "525 to 650 °C": "no growth of W, with solid WC favoured"}}, "one_simulated_cycle": {"about": "Cycle 3 of rev-vdW-DF2's simulation at 400 °C, on each nm². Only the largest amounts are given.", "doses": [{"dose": "WCl6", "gases_given_off_less_taken_up": {"WCl6(g)": -14, "WCl5(g)": 14, "Cl2(g)": 6.8, "WCl4(g)": 0.05}, "left_after_its_purge": {"Cl*": 10}}, {"dose": "chd", "gases_given_off_less_taken_up": {"chd(g)": -3.0, "C6H6(g)": 3.0, "H2(g)": 2.9, "HCl(g)": 0.31}, "left_after_its_purge": {"Cl*": 10}}]}, "simulated_window_up_to_400_°C": {"rev-vdW-DF2": "none", "r²SCAN+rVV10": "none", "optB88-vdW": "none", "RPBE": "none", "agreement": "No functional has one.", "rev-vdW-DF2, if every adsorbate crowds every other": "none", "rev-vdW-DF2, if a metal atom can join or leave the film with one halogen, as at a kink": "none"}}